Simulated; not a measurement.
{"formula": "PtS2", "space_group": "Pnma", "property": "Bader charges", "method": {"name": "r²SCAN, with Bader's analysis of the density", "program": "our DFT code", "known_error": "In our tests on over 100 crystals, our DFT code's and VASP's mean charges of an element differed by 0.01 e in the median, and by about 0.3 e at most, in perchlorates, where our DFT code's match a calculation with all the electrons."}, "notes": ["Sites are numbered by element in the order of the structure's list, and are given only where an element's atoms differ by 0.05 e or more.", "A Bader charge is not an oxidation state: in a salt it's usually smaller, and in an alloy it also counts how the atoms share the space.", "Our own script averages the atoms' charges, and gives any maximum of the density on a bond between two like atoms of a non-metal or metalloid to those atoms.", "The values leave out spin–orbit coupling."], "structure": {"cell": {"a": 10.856, "b": 3.563, "c": 5.787}, "sites": [["Pt", "4c", 0.1366, 0.25, 0.0775], ["S", "4c", 0.235, 0.25, 0.4511], ["S", "4c", 0.4889, 0.25, 0.7278]], "relaxed_in": "r²SCAN", "starting_structure": "a calculated one from the Open Quantum Materials Database"}, "values": {"mean_charges_e": {"Pt": 0.53, "S": -0.26}, "charges_of_unlike_sites_e": {"S1": -0.31, "S2": -0.22}, "mean_basin_volumes_Å3": {"Pt": 16.0, "S": 20.0}}, "ground_state": {"method": "r²SCAN", "program": "our DFT code", "energy_above_hull_meV_per_atom": 86, "magnetic_order": "none"}, "notes_on_the_results": {"notes": ["The remaining notes are on the crystal's structure and ground state.", "The crystal lies 86 meV per atom above another structure of this formula, a measured one (COD 1541044) in space group P-3m1.", "At its size, the gap in r²SCAN is typically 20 to 40% too narrow, by our tests, and can be under half the real one."]}, "run_times": {"this_property": ["Our DFT code, r²SCAN single point with Bader charges (12 atoms, 180 k-points): 14 s on 4 vCPUs (AMD EPYC)."]}}